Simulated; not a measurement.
{"formula": "V6RuRh5", "space_group": "P2/m", "property": "magnetocrystalline anisotropy and orbital moments", "method": {"name": "r²SCAN with spin–orbit coupling, in the projected form, by second variation, summed by tetrahedra, without the spins' canting", "program": "dft", "known_error": "On 20 ferromagnetic metals in our tests, given their measured structures and orders, it had the measured easy direction for 16 and the anisotropy constant within a factor of two for 10, but another order can reverse its sign. r²SCAN has no unique form for spins that can tilt. On 60 random magnets with small cells, in the DFT code but with smearing, older PAW data and coarser k-meshes, the spin–orbit part in its multicollinear form, which we trust less, differed from the projected form's by a median of 21%, and had the other sign for 6."}, "notes": ["These values belong to the calculated collinear order, which may well not be the real one, and another order would have others.", "The anisotropy is for 0 K, and includes the dipolar energy. We haven't tested the orbital moments against measurements.", "The remaining notes are on the crystal's structure and ground state.", "r²SCAN can give a metal moments that are too large, or that the real one lacks, and can choose the wrong order."], "values": {"anisotropy_constant_MJ_per_m3": 0.15, "anisotropy_energy_meV_per_magnetic_atom": 0.038, "easy_axis": "[1 0 −0.35]", "hard_axis": "b", "direction_is_clear_of_the_k_point_error": true, "orbital_moments_μB": {"spins along [1 0 −0.35]": {"V2": 0.0}, "spins along [0.88 0 1]": {"V2": -0.003}}}, "structure": {"cell": {"a": 4.453, "b": 5.589, "c": 6.542, "beta": 96.81}, "sites": [["V", "2i", 0, 0.2477, 0], ["V", "4o", 0.2818, 0.2481, 0.6907], ["Ru", "1d", 0.5, 0, 0], ["Rh", "1e", 0.5, 0.5, 0], ["Rh", "2m", 0.2186, 0, 0.3569], ["Rh", "2n", 0.2185, 0.5, 0.3539]], "relaxed_in": "r²SCAN", "starting_structure": "a calculated one from the Alexandria database"}, "ground_state": {"method": "r²SCAN", "program": "dft", "energy_above_hull_meV_per_atom": 25, "magnetic_order": "antiferromagnetic"}, "notes_on_the_results": {"notes": ["In the calculated order, spins are parallel out to 2.82 Å, and opposed in all of the V2–V2 pairs at 3.32 Å and in all at 3.34 Å. An element's sites are numbered as they come in the structure. The real crystal's pattern can be another.", "Spin–orbit coupling is added to the collinear state by second variation. In r²SCAN the spin moments within atomic spheres are V2 ±0.71 μB.", "The easiest direction is [1 0 −0.35]. Spins along [0.88 0 1] cost 0.0382 meV per magnetic atom more, and along b, the hardest, 0.0564. The barrier between the first two is K = 0.151 MJ/m³, to within about 0.043 from the k-points and how they are summed.", "In meV per magnetic atom, the energy along [0.88 0 1] less that along [1 0 −0.35] is made of +0.0363 from spin–orbit coupling in second variation with smearing, −0.0005 from removing the smearing and +0.0024 from the dipolar fields between the atoms (without a sample's shape). Half the change in each element's spin–orbit energy is V −0.0064, Ru +0.0088, Rh +0.0331. That splits what two elements cause together equally between them, and would add up to the first part if second order were exact.", "Orbital moments are means over a site's atoms, projected on orthogonalised (Löwdin) atomic orbitals, in second variation, and positive where parallel to the atom's spin.", "The dipolar part is summed over the spin density of the run without spin–orbit coupling. It leaves out each atom's field on itself, taking an atom to be all the points that lie nearest to it. With touching spheres as the atoms, it would be +0.0026 meV per magnetic atom, in place of +0.0024.", "In its projected form, r²SCAN sees the spin density only along the direction that is being tested, so a tilt of the spins away from that direction has no exchange field. Symmetry lets the spins cant when they lie along some of these directions. The projected form leaves out the energy of that canting, which can exceed the whole anisotropy, and reverse its sign.", "The finest k-mesh has 8,505 points. The directions' energies are summed on it by tetrahedra, which have no smearing but converge more slowly with the k-mesh. The density, the spin and orbital moments and the elements' shares have a Gaussian smearing of 0.1 eV. The PAW data and the cutoff, of 495 eV, are the defaults of the DFT code."]}, "run_times": {"this_property": ["r²SCAN single point (12 atoms, 315 k-points, spin-polarised): 86 s on 8 vCPUs (Intel Xeon).", "NumPy and SciPy, dipolar sum over the spin density: 6 s on 8 vCPUs (Intel Xeon).", "r²SCAN single point with force-theorem magnetic anisotropy, continued from the converged state, 2 runs (12 atoms, 315 k-points, spin-polarised): 20 min (2,520-point k-mesh for the non-self-consistent bands) and 57 min (8,505-point k-mesh for the non-self-consistent bands) on 8 vCPUs (Intel Xeon).", "Together these used 11 vCPU-hours."]}}